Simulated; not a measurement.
{"formula": "Ag2Mg(CO3)2", "space_group": "C2/m", "property": "Bader charges", "method": {"name": "r²SCAN, with Bader's analysis of the density", "program": "our DFT code", "known_error": "In our tests on over 100 crystals, our DFT code's and VASP's mean charges of an element differed by 0.01 e in the median, and by about 0.3 e at most, in perchlorates, where our DFT code's match a calculation with all the electrons."}, "notes": ["A Bader charge is not an oxidation state: in a salt it's usually smaller, and in an alloy it also counts how the atoms share the space.", "Our own script averages the atoms' charges, and gives any maximum of the density on a bond between two like atoms of a non-metal or metalloid to those atoms.", "The remaining notes are on the crystal's structure and ground state.", "r²SCAN puts Cu's and Ag's filled d levels too high, so such a compound's gap is typically 0.8 to 1.5 eV too narrow, and can close."], "structure": {"cell": {"a": 8.73, "b": 5.053, "c": 6.443, "beta": 120.96}, "sites": [["Ag", "4i", 0.1917, 0, 0.6352], ["Mg", "2a", 0, 0, 0], ["C", "4i", 0.4299, 0, 0.2218], ["O", "4i", 0.2756, 0, 0.1957], ["O", "8j", 0.0125, 0.2806, 0.2412]], "relaxed_in": "r²SCAN", "starting_structure": "a calculated one from the Alexandria database"}, "values": {"mean_charges_e": {"Ag": 0.73, "Mg": 1.79, "C": 2.37, "O": -1.33}, "mean_basin_volumes_Å3": {"Ag": 17.5, "Mg": 4.6, "C": 2.9, "O": 12.7}}, "ground_state": {"method": "r²SCAN", "program": "our DFT code", "energy_above_hull_meV_per_atom": 50, "magnetic_order": "none"}, "run_times": {"this_property": ["Our DFT code, r²SCAN single point with Bader charges (11 atoms, 300 k-points): 15 s on 4 vCPUs (AMD EPYC)."]}}